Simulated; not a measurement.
{"formula": "BiBO3", "space_group": "P2/c", "property": "effective masses", "method": {"name": "r²SCAN without spin–orbit coupling or phonons, as the bare bands' conductivity masses, averaged over each edge's carriers at 300 K", "program": "The DFT code and BoltzTraP2 26.3.1", "known_error": "Without spin–orbit coupling, masses in compounds of Tl, Pb, Bi, Po or At can be far off, and in our tests on two lead chalcogenides were about four times the measured ones or more."}, "notes": ["A carrier's mass is the harmonic mean over directions.", "The distance to the next band is the least at one k-point, among the states within 0.1 eV of the edge.", "Spin–orbit coupling on its heavy atoms can change the masses markedly.", "Coordinates of k are in the reciprocal axes of the conventional cell.", "The remaining notes are on the crystal's structure and ground state.", "With spin–orbit coupling a gap in r²SCAN is usually too narrow, so it needn't be nearer the real one than the gap without."], "caution": "The crystal's structure or ground state is in some doubt; see the notes after the results.", "values": {"electron_mass_mₑ": 1.1, "electron_masses_by_direction_mₑ": {"at 3° from the normal to the ab plane": 0.74, "along b": 1.3, "at 3° from a": 1.4}, "electron_density_of_states_mass_mₑ": 1.7, "effective_density_of_conduction_states_at_300_K_per_cm3": 5.7e+19, "conduction_bottom_at": "near k = (0.07, 0.5, 0.4)", "distance_to_the_next_conduction_band_eV": 0.0, "hole_mass_mₑ": 1.1, "hole_masses_by_direction_mₑ": {"at 20° from [10−1]": 0.46, "along [101]": 2.1, "along b": 5.3}, "hole_density_of_states_mass_mₑ": 1.8, "effective_density_of_valence_states_at_300_K_per_cm3": 6e+19, "valence_top_at": "zone-boundary point k = (0.5, 0, 0)", "distance_to_the_next_valence_band_eV": 0.48}, "structure": {"cell": {"a": 4.425, "b": 4.861, "c": 6.262, "beta": 105.62}, "sites": [["Bi", "2e", 0, 0.2221, 0.25], ["B", "2f", 0.5, 0.7148, 0.25], ["O", "2f", 0.5, 0.4352, 0.25], ["O", "4g", 0.2374, 0.1416, 0.6313]], "relaxed_in": "r²SCAN", "starting_structure": "a calculated one from the Alexandria database"}, "ground_state": {"method": "r²SCAN", "program": "dft", "energy_above_hull_meV_per_atom": 24, "magnetic_order": "none"}, "notes_on_the_results": {"notes": ["The remaining notes are on the crystal's structure and ground state.", "Another structure of this formula, a measured one (COD 7209481) in space group P2_1/c, lies 24 meV per atom below the crystal.", "Without spin–orbit coupling, a wide gap in r²SCAN of an oxide of Bi is typically within about 10% of the measured edge of absorption."]}, "run_times": {"this_property": ["r²SCAN single point with band energies, 2 runs (10 atoms, 72 k-points): 7 s (bands at 1 k-point) and 11 s (bands at 124 k-points) on 4 vCPUs (AMD EPYC).", "r²SCAN single point with band energies, 4 runs (10 atoms, 72 k-points): from 6 s (bands at 280 k-points) to 8 s (bands at 320 k-points) on 16 vCPUs (AMD EPYC), summing to 28 s.", "BoltzTraP2, band interpolation and Boltzmann transport (10 atoms, 4 bands, 624 irreducible k-points): 7 s on 4 vCPUs (Intel Xeon).", "Together these used 9.1 vCPU-minutes."]}}